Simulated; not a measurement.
{"formula": "Ba10Bi4O3", "space_group": "I4/mmm", "property": "surface energy and work function", "of": {"face": "(1 0 1)", "terminations": ["BaO, with Ba at 0.37 Å, BaO at 0.73 Å and Ba at 1.09 Å beneath it as cut", "Ba, with Bi at 0.47 Å beneath it as cut"]}, "method": {"name": "r²SCAN+rVV10 on a slab", "program": "dft", "known_error": "In our r²SCAN tests, work functions were 0.2 eV too low on average and up to 0.7 (37 faces of 16 crystals), and five elements' mean surface energies within 21% of measurement; compounds' are untested."}, "notes": ["The surface stress is rough: in our test on one face of a metal, it went from 0.8 to 1.9 N/m with the mesh and the thickness.", "The cut breaks 13.0 Ba–Bi (3.63 to 3.85 Å) and 3.7 Ba–O (2.69 to 3.02 Å) bonds per nm², for the two new faces together.", "The slab's two sides differ, so its energy and stress are their means, and any pair of numbers is in the order of the terminations.", "The slab is bare and stoichiometric. A learned potential (PET-OMat) chose its cut and starting positions, from which r²SCAN+rVV10 relaxed it, with its middle held. A reconstruction may have been missed, and no other thickness was tried.", "The values leave out spin–orbit coupling."], "caution": "Some of these results are doubtful; see the notes after them.", "values": {"mean_surface_energy_J_per_m2": 0.52, "work_function_eV": [2.45, 2.05], "mean_tensile_surface_stress_averaged_over_directions_N_per_m": 0.8, "outer_atoms_move_out_from_slab_middle_A": [{"Ba": 0.13, "O": -0.18}, {"Ba": -0.49}]}, "structure": {"cell": {"a": 5.371, "c": 39.875}, "sites": [["Ba", "4c", 0, 0.5, 0], ["Ba", "4e", 0, 0, 0.0681], ["Ba", "4e", 0, 0, 0.2129], ["Ba", "8g", 0, 0.5, 0.137], ["Bi", "4e", 0, 0, 0.3016], ["Bi", "4e", 0, 0, 0.4321], ["O", "2a", 0, 0, 0], ["O", "4e", 0, 0, 0.1371]], "relaxed_in": "r²SCAN+rVV10", "starting_structure": "a calculated one from the Alexandria database", "slab": {"atoms": 34, "thickness_A": 10.6, "surface_cell": {"a": 5.37, "b": 20.3, "gamma": 97.6}}}, "ground_state": {"method": "r²SCAN+rVV10", "program": "dft", "energy_above_hull_meV_per_atom": 20, "magnetic_order": "none"}, "notes_on_the_results": {"notes": ["Those differ slightly, which adds to the error of any difference between the runs, and can by itself fail a check.", "Another cut of this face gives 0.54 J/m², as the mean of its two sides.", "Another cut of this face gives 0.56 J/m²."]}, "run_times": {"this_property": ["The learned potential PET-OMat, first guess at the structure, which DFT may not use (17 atoms): 10 s on 4 vCPUs (AMD EPYC).", "The learned potential PET-OMat, screening and relaxations of candidate slabs, 4 runs: from 3.2 min (at most 112 atoms, 1 face) to 7.6 min (at most 112 atoms, 12 faces) on 16 vCPUs (AMD EPYC), summing to 19 min.", "r²SCAN+rVV10 relaxation in a fixed cell (17 atoms, 49 k-points, cell with vacuum, 7 steps): 2.5 min on 16 vCPUs (AMD EPYC).", "r²SCAN+rVV10 single point (17 atoms, 121 k-points, cell with vacuum): 45 s on 16 vCPUs (AMD EPYC).", "r²SCAN+rVV10 single point, 11 runs: from 28 s (17 atoms, 121 k-points, cell with vacuum) to 5.5 min (68 atoms, 22 k-points, cell with vacuum) on 16 vCPUs (AMD EPYC), summing to 25 min.", "r²SCAN+rVV10 relaxation in a fixed cell, 6 runs (cell with vacuum): from 24 s (17 atoms, 49 k-points, 5 steps) to 12 min (102 atoms, 8 k-points, 10 steps) on 16 vCPUs (AMD EPYC), summing to 23 min.", "Together these used 19 vCPU-hours.", "These runs were for 7 cuts of its faces together."]}}